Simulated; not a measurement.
{"formula": "Rh2Se3", "space_group": "R-3c", "property": "optical response and colour of a metal", "method": {"name": "r²SCAN", "program": "dft", "known_error": "In our tests on 21 metals, its reflectance near 633 nm missed the measured one by 4 percentage points in the median, but by 19 to 28 in copper, TiN and AuAl₂, and in an earlier test by 38 in VN."}, "notes": ["The spectrum is that of independent particles, without local fields or spin–orbit coupling. The free electrons' damping isn't calculated, but taken as 0.1 eV. The transitions between bands are smeared by 0.1 eV, and their lifetimes, which would smooth peaks and dips, are left out.", "A reflectance is a flat surface's at normal incidence, and the colour is that of its mirror reflection in daylight. They and ε are means over polarisations. The film is free-standing and has that mean ε, and the sunlight is AM1.5G. The sphere is far smaller than the wavelength, and a value for a range is a mean over photon energy. The dip is the lowest clear local minimum from 390 to 750 nm, and its place is only rough."], "caution": "Some of these results are doubtful; see the notes after them.", "values": {"unscreened_plasma_energy_of_free_electrons_eV": null, "polarisation_of_plasmon_and_onset": "none, as they are those of the mean ε", "lowest_plasmon_eV": null, "interband_onset_eV": null, "reflectance_percent": {"450 nm": 52, "550 nm": 52, "633 nm": 49, "650 nm": 49}, "permittivity_at_633_nm": {"ε1": 15, "ε2": 20}, "dip_in_reflectance": {"wavelength_nm": 660, "reflectance_percent": 49}, "interband_ε2": {"0.5 eV": 5.2, "0.75 eV": 6.9, "1 eV": 22, "1.25 eV": 26, "1.5 eV": 24, "2 eV": 21, "3 eV": 18, "5 eV": 4.9}, "colour_CIELAB": {"L*": 77, "a*": -3, "b*": 0, "C*": 3}, "sunlight_absorbed_by_an_opaque_piece_percent": 48, "daylight_through_a_10_nm_film_percent": 18, "width_of_hyperbolic_range_eV": 0.0, "absorption_of_a_small_sphere_in_water_um2_per_um3": {"400 to 700 nm": 10, "700 to 1350 nm": 3.0}, "mean_interband_ε2_from_800_to_2500_nm": 18}, "structure": {"cell": {"a": 6.299, "c": 16.584}, "sites": [["Rh", "12c", 0, 0, 0.1502], ["Se", "18e", 0.3005, 0, 0.25]], "relaxed_in": "r²SCAN", "starting_structure": "a calculated one from the Alexandria database"}, "ground_state": {"method": "r²SCAN", "program": "dft", "energy_above_hull_meV_per_atom": 5, "magnetic_order": "none"}, "notes_on_the_results": {"notes": ["In this method it is a semimetal, whose few free carriers depend on how the Fermi level is smeared. Their plasma energy comes out about 0.4 eV, which is too rough to count as a value, and the plasmon gets none either.", "Up to 8 eV, the mean ε₂ of the transitions between bands has local peaks of 26 at 1.2 eV and 26 at 2.4 eV. It is already over 1 at 0.3 eV, the lowest energy that is looked at, so no onset is given.", "The absorption of a small sphere of it in water has no strong, clear peak between 0.5 and 5 eV, but rises to 104 μm² per μm³ by 5 eV. The sphere's plasmon needs ε₁ near −3.5 and a small ε₂.", "From 2.65 eV to 3.31 eV, ε₁ is negative for one polarisation and positive for another, and that is the widest of several such stretches. But to count as hyperbolic it has to be larger in size than ε₂ in both, and no such range is 0.05 eV wide. Within that stretch it comes nearest at 3.12 eV, where ε is 2.4 + 19i across c and −1.7 + 15i along c.", "The remaining notes are on the crystal's structure and ground state.", "The crystal lies 5 meV per atom above another structure of this formula, one from the Materials Project in space group Pbcn.", "The ground state's bands, in r²SCAN, touch or overlap only slightly, and that functional can close a real gap."]}, "run_times": {"this_property": ["r²SCAN single point with independent-particle optics (10 atoms, 7×7×7 k-mesh, 158 bands, k·p interpolation between the k-points): 84 s on 4 vCPUs (AMD EPYC)."]}}